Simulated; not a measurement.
{"formula": "C12H8Cl2MnN4", "space_group": "P2_1/c", "property": "magnetic ground state among collinear orders", "method": {"name": "r²SCAN+rVV10", "program": "dft", "known_error": "On insulators without a U in our tests, it told rightly whether a magnet has a net moment or is an antiferromagnet in 124 of 135, missed measured ordered moments by 0.4 μB on average, and gave an order to 9 of 22 that really have none. Its competing phases and elements may have used one too. Put on one zero, their energies agreed within 0.13 meV per atom in nine of ten, but about one magnetic run in fifty ended in another state."}, "notes": ["The moments are spins alone, and a site's is that within a sphere whose radius is about 0.4 of its atom's shortest bond.", "Without a U, the gap in r²SCAN+rVV10 of a compound with moments on an open d shell can be several times too narrow."], "caution": "Some of these results are doubtful; see the notes after them.", "values": {"magnetic_order": "antiferromagnetic", "kind_of_order_is_decided_in_this_method": true, "net_moment_μB_per_formula_unit": 0.0, "site_moments_μB": {"Mn": [4.28, -4.28]}, "list_of_orders": [{"order": "the ground state's order (spins opposed in all of the Mn–Mn pairs at 3.62 Å and none at 9.46 Å)", "energy_meV_per_magnetic_atom": -4.1}, {"order": "spins opposed in all of the Mn–Mn pairs at 3.62 Å and half at 9.46 Å", "energy_meV_per_magnetic_atom": -4.0}, {"order": "spins opposed in all of the Mn–Mn pairs at 3.62 Å and all at 9.46 Å", "energy_meV_per_magnetic_atom": -4.0}, {"order": "spins opposed in none of the Mn–Mn pairs at 3.62 Å and all at 9.46 Å", "energy_meV_per_magnetic_atom": -0.1}, {"order": "parallel spins", "energy_meV_per_magnetic_atom": 0}]}, "structure": {"cell": {"a": 3.616, "b": 15.152, "c": 11.341, "beta": 90.49}, "sites": [["Mn", "2a", 0, 0, 0], ["C", "4e", 0.0384, 0.2188, 0.3383], ["C", "4e", 0.0912, 0.7423, 0.2722], ["C", "4e", 0.11, 0.6777, 0.3584], ["C", "4e", 0.115, 0.07, 0.2662], ["C", "4e", 0.139, 0.131, 0.3586], ["C", "4e", 0.2701, 0.1064, 0.4727], ["N", "4e", -0.0047, 0.0937, 0.1591], ["N", "4e", 0.3786, 0.0906, 0.5666], ["H", "4e", 0.0667, 0.2322, 0.9071], ["H", "4e", 0.1769, 0.6907, 0.7913], ["H", "4e", 0.2185, 0.6923, 0.4455], ["H", "4e", 0.1971, 0.0018, 0.2788], ["Cl", "4e", 0.495, 0.0886, 0.902]], "relaxed_in": "r²SCAN+rVV10", "starting_structure": "a measured one from the Crystallography Open Database"}, "ground_state": {"method": "r²SCAN+rVV10", "program": "dft", "energy_above_hull_meV_per_atom": 274}, "notes_on_the_results": {"notes": ["By their coarse meshes of k-points, the list's energies can be several meV off.", "Its volume ends 6% smaller than in the measured structure from which it began. The calculation leaves out thermal and zero-point expansion.", "Spins are opposed in all of the Mn–Mn pairs at 3.62 Å. The spins form alternating (100) layers, 3.6 Å apart.", "This is the lowest state found from six collinear starts. The list's distances and energies, per Mn, are from rougher runs with fewer k-points, on the structure relaxed from parallel spins. With the two compared states relaxed and with the full k-points, this state lies 4.1 meV per Mn below parallel spins. The list leaves out further states, from −0.1 up."]}}